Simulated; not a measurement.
{"formula": "Ce2NSBr2", "space_group": "Pmc2_1", "property": "band gap", "method": {"name": "HSE06, without phonons or spin–orbit coupling", "program": "dft", "known_error": "We have no test on such magnets, and in our tests on 44 magnetic insulators of 3d metals HSE06 missed the measured gap by 0.7 eV on average."}, "notes": ["Whether the gap is direct is judged in the zone of the magnetic cell, which is twice as large as the crystal's primitive cell and folds its bands.", "The remaining notes are on the crystal's structure and ground state.", "r²SCAN leaves the 4f electron of trivalent Ce at the Fermi level, which can make an insulator a metal. A partly filled 4f shell has several states in r²SCAN, and a calculation can end in one that is up to 0.1 eV per atom above the lowest.", "r²SCAN+rVV10 can choose the wrong magnetic order, or give one to a crystal that really has none."], "caution": "Some of these results are doubtful; see the notes after them.", "values": {"band_gap_eV": 1.97, "gap_type": "direct", "least_direct_gap_eV": 1.97, "sizes_of_the_largest_moments_within_atomic_spheres_μB": {"Ce": 0.95}}, "structure": {"cell": {"a": 3.967, "b": 10.654, "c": 7.211}, "sites": [["Ce", "2a", 0, 0.0735, 0], ["Ce", "2b", 0.5, 0.2274, 0.4011], ["N", "2a", 0, 0.1369, 0.3363], ["S", "2b", 0.5, 0.0625, 0.6959], ["Br", "2a", 0, 0.3995, 0.5678], ["Br", "2b", 0.5, 0.2961, 0.0134]], "relaxed_in": "r²SCAN+rVV10", "starting_structure": "a calculated one from the Alexandria database"}, "ground_state": {"method": "r²SCAN+rVV10", "program": "dft", "energy_above_hull_meV_per_atom": 112, "band_gap_eV": 0.09, "magnetic_order": "antiferromagnetic"}, "notes_on_the_results": {"notes": ["HSE06's result is from a start with the d or f orbitals filled another way.", "From the usual start a spin shrank or turned over, and the run ended within 1 meV per atom of it, with no atom moved."]}, "run_times": {"this_property": ["HSE06 single point with band energies (24 atoms, 12 k-points, bands at 6 k-points, spin-polarised): 3.2 h on 16 vCPUs (Intel Xeon).", "HSE06 single point with band energies, 2 runs (24 atoms, 12 k-points, spin-polarised): 10 min (bands at 6 k-points) and 14 min (bands at 7 k-points) on 32 vCPUs (Intel Xeon).", "PBEsol+U single point, 2 runs (24 atoms, 6 k-points, spin-polarised): 2.4 min each on 4 vCPUs (Intel Xeon).", "PBEsol+U search for the lowest filling of the orbitals (24 atoms, 6 k-points, spin-polarised, light settings): 7.8 min on 4 vCPUs (Intel Xeon).", "Together these used 65 vCPU-hours."]}}